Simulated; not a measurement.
{"material": "amorphous Al₀.₈Zr₀.₂O₁.₆ on GaN", "family": "amorphous insulators on GaN and silicon carbide", "design": {"channel": "GaN", "host": "Al", "guest": "Zr", "share": 0.2, "nitrogen": 0}, "what": "band alignment of amorphous Al₀.₈Zr₀.₂O₁.₆ on GaN(0001)", "method": "The line-up is the mean of 10 stacks in r²SCAN, and the insulator's edges are the median of 6 vibrating cells in dielectric-dependent PBE0. All were quenched with the learned potential PET-MAD. The channel's edges are HSE06's, with spin–orbit coupling. The code is our DFT code, but for the channel's lattice and spin–orbit shift and the permittivity, which are VASP's. The interfaces are abrupt, with no interlayer. A stack has a gap if r²SCAN gives it over 0.3 eV at its one k-point. The others are averaged in, and the barriers are unsound if they are the majority. VASP is version 6.6.1, in our patched build r9 for the channel, and our patched build r10 for the permittivity. Stacks and cells of the glass are tested by their structures, with limits of our own, and those that fail are left out of the means. A stack fails if no chain of bonds leads through its insulator, if it holds a molecule of N₂, or if it partly crystallised. A cell of the glass fails for either of the last two reasons, and also counts as partly crystallised if neighbouring cations' bond-order vectors q₆ overlap by over 0.5 on average. One with a bond between two anions is also run in r²SCAN on 2×2×2 k-points, and fails unless it has a gap of at least 0.5 eV there. Any that fail several tests are counted under only one. The method's own check against measurements was made without these tests. In 3 of the 6 cells of the glass that count, the conduction edge passes over a different number of empty levels in the snapshot than at rest, so its shift with the vibrations is partly a change of level. PET-MAD gives forces in two ways, as the gradient of its energy and by a quicker direct prediction, which needn't agree with it. The glass alone was quenched with the gradient. The stacks, and the glasses in the method's own check against measurements, were quenched with the direct forces. On average, the middles of the stacks' films are 91% as dense as the glass. The optical permittivity is from r²SCAN in VASP.", "check_against_measurements": {"summary": "Barriers for holes were compared with 18 photoemission values from three groups, mostly of simple oxides on GaN. A change of insulator within one group's values was 0.63 eV off, against 1.03 eV for predicting no change, but among the metal oxides alone it was hardly better than predicting no change. Barriers for electrons failed the same check (1.6 eV off, no better than no change), and oxynitrides, the interface's own dipole and the other properties are unchecked.", "properties": {"barrier for holes": {"bar": "missed, with an error in a change of 0.63 eV, where 0.5 was allowed and predicting no change gives 1.03", "least_change_taken_as_resolved": "0.65 eV"}}, "failed": {"barrier for electrons": "an error in a change of 1.63 eV, against a bar of 0.50 and 1.60 for predicting no change"}}, "known_limit": "Against 12 measured cases on GaN and SiC, ten of this method's conduction edges were within about 0.8 eV, as often high as low. MgO's was about 3 eV too low, and that of an oxide of Al and Ti 1.5 eV too high. So a change in the barrier for electrons between insulators was no better than predicting none.", "caveats": ["By our own rule, a cell is partly crystallised if its cations' strongest Bragg peak is over half a perfect crystal's. Glassy ones have 0.15 to 0.4 of it, and some lie between.", "The hybrid's gaps of these glasses can miss those of real films by about 2 eV either way. Silica's is 9.9 eV against a measured 8.9 (Afanas'ev and Stesmans, 2000), and MgO's barriers on GaN are 2.3 eV for holes and 0.1 for electrons, against a measured 1.2 and 2.8 (Supardan and colleagues, 2019)."], "against_photoemission": "This very pair wasn't compared. In the check's Al₂O₃ on GaN, the insulator's conduction edge over the channel's valence edge is 0.13 eV above the median of 3 series of measurements (whose values span 0.8 eV), and the barrier for holes is within 0.1 eV of the median of 2 series of measurements (whose values span 0.8 eV). This design may miss by another amount.", "percent_of_stacks_with_a_gap": 100.0, "channel_gap_ev": 3.154, "values": {"electron_barrier_ev": 2.502, "hole_barrier_ev": 1.283, "insulator_gap_ev": 6.939, "density_g_cm3": 3.479, "optical_permittivity": 3.009}, "standard_errors_of_sampling": {"electron_barrier_ev": 0.083, "hole_barrier_ev": 0.095, "insulator_gap_ev": 0.103, "density_g_cm3": 0.034, "optical_permittivity": 0.024}, "tests_of_the_structures": {"stacks": {"calculated": 10, "passed": 10}, "cells_of_the_glass": {"calculated": 6, "passed": 6}}, "definitions": "The barrier for holes is the channel's valence edge less the insulator's, and that for electrons is the insulator's conduction edge less the channel's. By our own rule, the glass's valence edge passes over one filled level for every 20 anions, which in oxides usually puts it 0.2 to 0.7 eV under the highest, and with nitrogen can put it further. Its conduction edge passes over up to as many empty levels that are spread over fewer than ten atoms.", "run_times": ["r²SCAN and HSE06 on the channel's crystal in our DFT code (4 atoms): 11 s on 16 vCPUs (Intel Xeon).", "melt and quench of the insulator on the channel with PET-MAD, 10 runs (294 atoms): 998 to 1,657 s each on 16 vCPUs (AMD EPYC, Intel Xeon).", "r²SCAN relaxation of the stack in our DFT code, 10 runs (384 atoms): 282 to 638 s each on 16 vCPUs (AMD EPYC, Intel Xeon).", "melt, quench and vibrations of the glass with PET-MAD, on its energy's gradient, 6 runs (117 atoms): 4,792 to 5,523 s each on 4 vCPUs (AMD EPYC).", "r²SCAN relaxation of the glass in our DFT code, 6 runs (117 atoms): 91 to 323 s each on 16 vCPUs (AMD EPYC, Intel Xeon).", "levels of the glass in our DFT code, once with HSE06 and twice with dielectric-dependent PBE0, 6 runs (117 atoms): 148 to 467 s each on 16 vCPUs (AMD EPYC, Intel Xeon)."]}